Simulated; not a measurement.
{"material": "amorphous SiO₂/largely crystalline HfO₂ with an oxide layer of 75% V and 25% Sr", "family": "dipole layers between amorphous silica and largely crystalline hafnia", "design": {"dopant": "V", "codopant": "Sr", "share": 25}, "added_cations_1e14_per_cm2": {"Sr": 1.81, "V": 5.44}, "method": "Learned potentials made this structure. NEP89 quenched the two films, and PET-MAD relaxed them, and then, with every mass set to 25 u, melted the middle of the stack at 5000 K, held it at 3200 K for 4.5 ps, cooled it to 1400 K in 9 ps and then to 100 K, and relaxed it. r²SCAN at 500 eV (PAW, Γ point, dipole correction) then relaxed it for up to 12 steps, towards 0.12 eV/Å. Atoms tagged 0 stayed where the potentials put them, and those tagged 2 moved as one body. The undoped stacks' and crystalline oxides' values were calculated beforehand in the DFT code, with the same PAW files. A threshold shift is the vacuum step of a blank, which is the same stack with a layer of HfO₂, less this stack's.", "check_against_measurements": "This method missed its check: for six elements, differences between mean shifts were 0.32 V off, where 0.25 was allowed and predicting no change gives 0.44. That supports a large change's direction, and not its size. The other quantities are unchecked. Measured with Sr alone, in other stacks: the most negative of five caps of unknown dose (Kirsch et al., Applied Physics Letters, 2008), whose shifts were 0.25 to 0.6 V in size (Sivasubramani et al., VLSI Symposium 2007). No measured shift was compared for V.", "limits": "There is no silicon channel, gate metal or fixed charge, and the layer was put at the interface by hand. The potentials have no explicit long-range electrostatics. PET-MAD's energies favour large dipoles more than r²SCAN's do, so it probably exaggerates differences between layers. The slab's free faces can set its gap. The melt's height is fixed by an assumed volume for each oxide, which the added thickness mostly repeats.", "note": "This is one small glass. Its step scatters from glass to glass by 0.6 to 1.2 V, depending on the layer, so only the mean of many is a prediction. A state's shares are as the DFT code divides it among the atoms, and another division would give other shares.", "zero_of_the_shifts": "The blank only adds HfO₂ to HfO₂, which should shift nothing, yet its vacuum step lies 0.26 ± 0.05 V from that of the stack with no layer, for an unknown cause. So the zero of these shifts is unsure by about that much, and those from the blank were mostly more negative than the measured ones.", "threshold_shift_of_all_cells_V": {"mean": -0.378, "standard_error": 0.071, "cells": 126, "mean_from_the_stack_with_no_layer": -0.111}, "r2SCAN": {"vacuum_step_hafnia_less_silica_eV": -1.369, "slab_gap_eV": 2.305, "highest_filled_state_shares": {"O": 0.96, "Si": 0.03, "Hf": 0.0, "V": 0.01, "Sr": 0.01}, "lowest_empty_state_shares": {"O": 0.22, "Si": 0.02, "Hf": 0.0, "V": 0.76, "Sr": 0.0}, "threshold_shift_V": -0.291, "largest_force_left_eV_per_angstrom": 0.082, "dopants": {"Sr": {"effective_coordination_number": 4.31, "oxygen_bond_angstrom": 2.487, "share_of_its_oxygens_on_Si": 0.78, "share_of_its_oxygens_on_Hf": 0.11}, "V": {"effective_coordination_number": 3.92, "oxygen_bond_angstrom": 1.722, "share_of_its_oxygens_on_Si": 0.45, "share_of_its_oxygens_on_Hf": 0.32}}, "Si_O_Si_bridges": 42, "oxygens_on_one_Si": 13, "O_O_bonds": 0}, "structure_from_the_learned_potentials": {"cell_angstrom": [10.5, 10.5, 30.0], "elements": "O O O O O O Si O O O O Si O Si O O O O O O Si Si O O O Si O O Si Si O O Si O O O Si Si O O O Si O Si O Si O O O O O Si Si Si O O Si Si O Si O Si O Si O O O Si O O O Si O Hf Hf O O Hf O Hf Hf O O Hf O O Hf O O O O O Hf Hf Hf O O O O O O Hf O Hf O O O Hf O Hf O Hf Hf Hf O O Hf O O O O O O Hf O O O O O O O O Hf O O O Hf Hf O O Hf Hf O O O O O O O V V O O O V O O O O Sr V O V O O V O Sr O", "tags": "0111001010010010101010111001010000101100101101000110011100100100110111011222112211222222211111112221222212221112211111212111122211211221212221111111111111111111111111111", "positions_angstrom": [[5.513, 0.102, 5.666], [9.583, 0.832, 10.027], [10.121, 5.764, 12.58], [6.06, 6.983, 10.444], [1.048, 9.253, 6.429], [4.401, 6.578, 8.554], [4.352, 3.607, 9.831], [0.268, 1.223, 5.625], [5.651, 0.946, 12.828], [9.171, 1.807, 7.611], [7.974, 6.078, 5.497], [5.364, 0.611, 14.419], [6.774, 4.021, 6.475], [9.333, 6.546, 8.238], [7.688, 1.834, 11.618], [2.059, 8.61, 8.743], [8.044, 7.883, 11.909], [5.366, 3.629, 8.556], [9.468, 6.617, 9.858], [2.837, 3.448, 9.116], [5.078, 7.731, 9.476], [8.251, 4.642, 6.275], [4.051, 4.832, 10.943], [7.836, 5.54, 11.669], [4.461, 1.924, 14.898], [6.03, 10.327, 8.68], [4.247, 4.987, 6.512], [6.263, 0.199, 10.225], [10.263, 1.562, 8.763], [2.515, 8.495, 10.253], [8.074, 7.434, 7.684], [4.642, 2.486, 6.258], [9.298, 1.867, 5.991], [9.106, 3.44, 5.553], [10.14, 2.341, 12.224], [2.879, 0.58, 6.165], [6.148, 1.344, 11.353], [2.657, 5.582, 11.441], [4.71, 0.629, 8.139], [7.489, 8.835, 5.57], [4.844, 9.663, 14.654], [4.408, 0.924, 6.549], [2.32, 6.981, 10.733], [1.193, 2.066, 12.629], [7.22, 0.104, 7.626], [4.445, 3.251, 15.861], [5.75, 8.758, 8.443], [9.016, 5.047, 7.664], [2.831, 7.26, 6.609], [2.016, 2.177, 11.228], [1.698, 9.641, 11.046], [1.318, 0.357, 6.545], [1.547, 7.996, 7.336], [1.581, 3.302, 10.127], [2.483, 5.935, 13.036], [1.425, 4.657, 10.963], [7.268, 7.373, 6.25], [4.265, 6.544, 6.932], [5.822, 6.575, 13.071], [5.257, 3.793, 6.944], [1.049, 0.831, 8.082], [6.812, 6.825, 11.859], [5.643, 7.14, 6.29], [7.098, 10.354, 6.014], [5.168, 2.568, 10.852], [4.105, 8.708, 10.35], [0.276, 7.023, 7.618], [9.192, 1.177, 11.58], [8.042, 6.758, 18.608], [0.259, 3.007, 9.296], [8.124, 0.929, 5.353], [9.201, 6.708, 11.501], [3.622, 9.976, 19.025], [0.342, 1.84, 24.217], [0.342, 7.095, 24.215], [5.594, 2.993, 24.638], [1.735, 3.117, 13.736], [5.39, 3.486, 19.287], [9.096, 8.244, 24.64], [9.093, 9.68, 23.111], [0.306, 0.848, 20.497], [9.144, 9.935, 20.966], [2.087, 8.242, 24.641], [7.342, 7.096, 24.22], [7.341, 0.59, 22.63], [3.841, 0.59, 22.628], [2.092, 4.429, 23.118], [5.592, 8.244, 24.647], [9.092, 5.802, 24.588], [5.516, 4.73, 20.987], [5.74, 1.918, 20.501], [2.096, 4.694, 20.968], [5.338, 8.799, 18.982], [2.036, 8.654, 19.448], [7.349, 0.59, 20.465], [5.517, 2.858, 17.14], [7.345, 3.317, 22.823], [3.842, 5.842, 22.633], [0.345, 5.833, 22.635], [8.964, 1.92, 20.558], [0.344, 3.307, 22.826], [3.841, 7.093, 24.219], [5.589, 0.552, 24.585], [2.091, 9.678, 23.11], [0.372, 4.683, 19.016], [0.342, 8.557, 22.817], [2.095, 5.8, 24.589], [5.594, 4.433, 23.114], [5.758, 7.167, 20.246], [3.806, 0.83, 20.514], [1.374, 0.572, 13.193], [5.592, 9.681, 23.116], [9.096, 4.431, 23.117], [7.394, 5.919, 20.497], [9.078, 7.204, 20.779], [5.604, 0.06, 17.599], [2.063, 3.394, 19.387], [5.473, 9.925, 20.895], [2.09, 2.989, 24.646], [8.733, 3.718, 17.158], [3.842, 3.316, 22.829], [0.412, 2.211, 18.933], [8.772, 8.662, 17.11], [3.873, 6.148, 20.465], [3.795, 4.744, 19.017], [9.091, 0.55, 24.584], [3.843, 8.564, 22.83], [0.341, 0.583, 22.632], [6.765, 0.985, 15.363], [2.039, 1.981, 20.857], [7.341, 5.843, 22.636], [0.435, 6.759, 14.864], [9.247, 8.614, 19.281], [9.092, 2.992, 24.643], [5.59, 5.802, 24.588], [0.439, 7.424, 18.968], [7.342, 1.846, 24.213], [0.353, 6.062, 20.516], [7.341, 8.564, 22.829], [2.091, 0.548, 24.582], [3.841, 1.842, 24.214], [9.216, 3.418, 19.17], [2.065, 9.961, 21.016], [2.114, 7.22, 20.875], [7.629, 1.546, 18.362], [0.364, 9.923, 19.054], [0.717, 1.777, 15.889], [0.332, 4.434, 15.765], [8.385, 3.774, 14.547], [6.514, 1.293, 17.076], [0.84, 6.789, 13.334], [9.544, 10.322, 12.396], [3.723, 2.24, 19.044], [1.607, 8.568, 13.581], [9.046, 4.587, 15.774], [9.148, 4.656, 20.922], [8.157, 6.168, 15.854], [4.929, 4.57, 15.146], [7.339, 9.439, 19.253], [6.375, 4.143, 13.187], [0.731, 9.553, 12.504], [6.058, 7.854, 17.128], [7.718, 7.377, 17.054], [2.916, 3.348, 16.487], [7.264, 4.299, 19.201], [1.43, 3.117, 15.484], [10.453, 7.92, 11.979], [4.482, 7.322, 14.825], [3.671, 7.512, 18.873]]}, "structure_after_r2SCAN": {"cell_angstrom": [10.5, 10.5, 30.0], "elements": "O O O O O O Si O O O O Si O Si O O O O O O Si Si O O O Si O O Si Si O O Si O O O Si Si O O O Si O Si O Si O O O O O Si Si Si O O Si Si O Si O Si O Si O O O Si O O O Si O Hf Hf O O Hf O Hf Hf O O Hf O O Hf O O O O O Hf Hf Hf O O O O O O Hf O Hf O O O Hf O Hf O Hf Hf Hf O O Hf O O O O O O Hf O O O O O O O O Hf O O O Hf Hf O O Hf Hf O O O O O O O V V O O O V O O O O Sr V O V O O V O Sr O", "tags": "0111001010010010101010111001010000101100101101000110011100100100110111011222112211222222211111112221222212221112211111212111122211211221212221111111111111111111111111111", "positions_angstrom": [[5.513, 0.102, 5.666], [9.547, 0.797, 9.991], [10.041, 5.658, 12.637], [6.07, 6.981, 10.446], [1.048, 9.253, 6.429], [4.401, 6.578, 8.554], [4.351, 3.577, 9.82], [0.268, 1.223, 5.625], [5.507, 0.85, 12.778], [9.171, 1.807, 7.611], [7.974, 6.078, 5.497], [5.054, 0.278, 14.254], [6.774, 4.021, 6.475], [9.333, 6.546, 8.238], [7.63, 1.721, 11.648], [2.059, 8.61, 8.743], [8.011, 7.726, 12.028], [5.366, 3.629, 8.556], [9.436, 6.576, 9.863], [2.837, 3.448, 9.116], [5.09, 7.726, 9.477], [8.251, 4.642, 6.275], [4.056, 4.781, 10.952], [7.79, 5.414, 11.596], [4.036, 1.447, 14.819], [6.03, 10.327, 8.68], [4.247, 4.987, 6.512], [6.25, 0.131, 10.228], [10.263, 1.562, 8.763], [2.516, 8.441, 10.246], [8.074, 7.434, 7.684], [4.642, 2.486, 6.258], [9.298, 1.867, 5.991], [9.106, 3.44, 5.553], [10.089, 2.228, 12.184], [2.879, 0.58, 6.165], [6.093, 1.264, 11.347], [2.654, 5.541, 11.407], [4.71, 0.629, 8.139], [7.489, 8.835, 5.57], [4.57, 9.303, 14.271], [4.408, 0.924, 6.549], [2.331, 6.905, 10.649], [1.137, 1.949, 12.58], [7.22, 0.104, 7.626], [4.107, 2.804, 15.727], [5.75, 8.758, 8.443], [9.016, 5.047, 7.664], [2.831, 7.26, 6.609], [1.994, 2.109, 11.204], [1.679, 9.516, 11.099], [1.318, 0.357, 6.545], [1.547, 7.996, 7.336], [1.583, 3.263, 10.126], [2.477, 5.913, 12.993], [1.419, 4.604, 10.981], [7.268, 7.373, 6.25], [4.265, 6.544, 6.932], [5.741, 6.366, 13.031], [5.257, 3.793, 6.944], [1.049, 0.831, 8.082], [6.77, 6.689, 11.866], [5.643, 7.14, 6.29], [7.098, 10.354, 6.014], [5.155, 2.516, 10.828], [4.1, 8.673, 10.367], [0.276, 7.023, 7.618], [9.136, 1.078, 11.548], [7.386, 6.075, 18.51], [0.251, 2.998, 9.307], [8.124, 0.929, 5.353], [9.154, 6.59, 11.512], [3.0, 9.308, 18.913], [-0.314, 1.156, 24.134], [-0.314, 6.411, 24.132], [4.939, 2.309, 24.556], [1.561, 3.043, 13.703], [4.739, 2.821, 19.215], [8.44, 7.561, 24.557], [8.437, 8.996, 23.028], [-0.338, 0.156, 20.419], [8.498, 9.246, 20.884], [1.431, 7.559, 24.558], [6.686, 6.412, 24.137], [6.686, -0.093, 22.548], [3.186, -0.093, 22.545], [1.436, 3.745, 23.035], [4.937, 7.56, 24.565], [8.437, 5.118, 24.506], [4.873, 4.059, 20.908], [5.096, 1.232, 20.402], [1.436, 4.019, 20.905], [4.712, 8.136, 18.89], [1.397, 7.965, 19.345], [6.712, -0.084, 20.397], [5.013, 2.3, 17.094], [6.69, 2.633, 22.741], [3.186, 5.158, 22.55], [-0.311, 5.15, 22.553], [8.326, 1.236, 20.517], [-0.312, 2.624, 22.743], [3.186, 6.409, 24.137], [4.933, -0.131, 24.502], [1.435, 8.994, 23.027], [-0.277, 3.994, 18.952], [-0.314, 7.874, 22.734], [1.439, 5.117, 24.507], [4.938, 3.75, 23.031], [5.128, 6.496, 20.151], [3.166, 0.146, 20.416], [1.328, 0.462, 13.145], [4.936, 8.997, 23.033], [8.44, 3.747, 23.034], [6.749, 5.234, 20.42], [8.414, 6.522, 20.693], [5.02, -0.528, 17.459], [1.411, 2.711, 19.349], [4.823, 9.24, 20.801], [1.434, 2.306, 24.563], [8.215, 3.02, 17.067], [3.187, 2.632, 22.746], [-0.231, 1.52, 18.877], [8.161, 7.994, 17.038], [3.237, 5.484, 20.388], [3.141, 4.077, 18.97], [8.435, -0.134, 24.501], [3.187, 7.88, 22.748], [-0.314, -0.1, 22.549], [6.366, 0.535, 15.33], [1.404, 1.291, 20.788], [6.685, 5.159, 22.553], [0.557, 6.466, 14.936], [8.605, 7.938, 19.201], [8.437, 2.308, 24.56], [4.934, 5.118, 24.505], [-0.218, 6.738, 18.894], [6.687, 1.163, 24.13], [-0.3, 5.38, 20.436], [6.686, 7.881, 22.746], [1.435, -0.136, 24.499], [3.185, 1.159, 24.131], [8.567, 2.721, 19.108], [1.429, 9.27, 20.916], [1.469, 6.544, 20.776], [7.065, 0.889, 18.332], [-0.286, 9.24, 18.97], [0.446, 1.518, 15.673], [-0.147, 4.126, 15.783], [8.106, 3.181, 14.428], [5.976, 0.71, 17.021], [0.797, 6.662, 13.383], [9.479, 10.203, 12.343], [3.073, 1.573, 18.952], [1.411, 8.47, 13.701], [8.583, 3.978, 15.748], [8.497, 3.977, 20.847], [7.624, 5.518, 15.754], [4.742, 4.061, 15.02], [6.699, 8.783, 19.164], [6.233, 3.973, 13.092], [0.641, 9.422, 12.511], [5.456, 7.22, 17.012], [7.116, 6.708, 16.96], [2.589, 3.077, 16.328], [6.628, 3.621, 19.123], [1.083, 2.927, 15.398], [10.427, 7.786, 11.977], [4.171, 7.041, 14.66], [3.051, 6.84, 18.799]]}, "run_times": ["melt and quench of 2 cells with the learned potential PET-MAD, 64 runs (169 atoms): 2,301 to 7,429 s each on 4 vCPUs (AMD EPYC, Intel Xeon).", "r²SCAN relaxation, 128 runs (169 atoms): 111 to 795 s each on 16 vCPUs (AMD EPYC, Intel Xeon).", "HSE06 single point, 4 runs (169 atoms): 723 to 1,147 s each on 16 vCPUs (AMD EPYC, Intel Xeon)."]}